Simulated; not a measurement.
{"formula": "LaOs4Sb12", "space_group": "Im-3", "property": "plasma frequency and Fermi velocity", "method": {"name": "r²SCAN", "program": "The DFT code and BoltzTraP2 26.3.1", "known_error": "In our tests on 28 metals, its plasma frequencies missed the measured ones by 13% in the median and were mostly too high, most of all in the magnets Fe and FeSn, at 1.7 and 2.6 times the measured."}, "notes": ["BoltzTraP2 interpolated the bands from 83 irreducible k-points. The sums over the Fermi surface are at 300 K, without spin–orbit coupling. The plasma frequency is Drude's, unscreened. All electrons are taken to have one mean free path λ, which isn't calculated. Correlations that make electrons heavier are left out."], "structure": {"cell": {"a": 9.367}, "sites": [["La", "2a", 0, 0, 0], ["Os", "8c", 0.25, 0.25, 0.25], ["Sb", "24g", 0, 0.1571, 0.3404]], "relaxed_in": "r²SCAN", "starting_structure": "a calculated one from the Materials Project"}, "values": {"plasma_frequency_eV": 1.84, "rms_fermi_velocity_1e5_m_per_s": 2.23, "resistivity_times_mean_free_path_1e-16_ohm_m2": 38.0}, "ground_state": {"method": "r²SCAN", "program": "dft", "energy_above_hull_meV_per_atom": 0, "magnetic_order": "none"}, "notes_on_the_results": {"notes": ["On their own k-mesh, these sums have 0.62 states per eV and atom at the Fermi level.", "The remaining notes are on the crystal's structure and ground state.", "The ground state's Fermi level lies about 0.5 eV below a gap of about 0.7 eV, with 1 hole between them for every 17 atoms."]}, "run_times": {"this_property": ["r²SCAN single point with band energies, 5 runs (17 atoms, 5×5×5 k-mesh): from 7 s (bands at 18 k-points) to 48 s (bands at 320 k-points) on 16 vCPUs (AMD EPYC), summing to 2.1 min.", "BoltzTraP2, band interpolation and Boltzmann transport, 3 runs (17 atoms): from 2 s (6 bands, 18 irreducible k-points) to 3 s (9 bands, 83 irreducible k-points) on 4 vCPUs (AMD EPYC), summing to 7 s.", "Together these used 34 vCPU-minutes."]}}